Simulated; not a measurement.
{"formula": "C6H24B2CrN2", "space_group": "C2/c", "property": "Bader charges", "method": {"name": "r²SCAN+rVV10, with Bader's analysis of the density", "program": "our DFT code", "known_error": "In our tests on over 100 crystals, our DFT code's and VASP's mean charges of an element differed by 0.01 e in the median, and by about 0.3 e at most, in perchlorates, where our DFT code's match a calculation with all the electrons."}, "notes": ["Sites are numbered by element in the order of the structure's list, and are given only where an element's atoms differ by 0.05 e or more.", "A Bader charge is not an oxidation state: in a salt it's usually smaller, and in an alloy it also counts how the atoms share the space.", "Our own script averages the atoms' charges, and gives any maximum of the density on a bond between two like atoms of a non-metal or metalloid to those atoms.", "The remaining notes are on the crystal's structure and ground state.", "Without a U, the gap in r²SCAN+rVV10 of a compound with moments on an open d shell can be several times too narrow.", "r²SCAN+rVV10 can choose the wrong magnetic order, or give one to a crystal that really has none."], "values": {"mean_charges_e": {"N": -1.12, "H": -0.18, "Cr": 1.32, "B": 1.78, "C": 0.27}, "charges_of_unlike_sites_e": {"H1": 0.02, "H2": 0.06, "H3": 0.03, "H4": -0.64, "H5": 0.06, "H6": -0.64, "H7": 0.07, "H8": -0.63, "H9": 0.07, "H10": -0.62, "H11": 0.03, "H12": 0.06}, "mean_basin_volumes_Å3": {"N": 8.9, "H": 7.6, "Cr": 12.9, "B": 3.8, "C": 8.4}}, "structure": {"cell": {"a": 8.369, "b": 15.641, "c": 9.366, "beta": 115.78}, "sites": [["N", "8f", 0.1865, 0.1259, 0.2867], ["H", "8f", 0.0578, 0.3302, 0.5538], ["H", "8f", 0.0763, 0.4422, 0.5897], ["H", "8f", 0.1085, 0.2009, 0.43], ["H", "8f", 0.1024, 0.0393, 0.6179], ["H", "8f", 0.1035, 0.1443, 0.039], ["H", "8f", 0.1491, 0.1547, 0.7185], ["H", "8f", 0.1625, 0.2612, 0.2968], ["H", "8f", 0.148, 0.4297, 0.2365], ["H", "8f", 0.1663, 0.6038, 0.9673], ["H", "8f", 0.1838, 0.946, 0.3565], ["H", "8f", 0.1915, 0.3059, 0.8346], ["H", "8f", 0.2052, 0.4191, 0.8635], ["Cr", "4e", 0, 0.0251, 0.25], ["B", "8f", 0.1985, 0.081, 0.7372], ["C", "8f", 0.0963, 0.2031, 0.3091], ["C", "8f", 0.143, 0.3864, 0.5718], ["C", "8f", 0.2251, 0.1373, 0.1479]], "relaxed_in": "r²SCAN+rVV10", "starting_structure": "a measured one from the Crystallography Open Database"}, "ground_state": {"method": "r²SCAN+rVV10", "program": "our DFT code", "energy_above_hull_meV_per_atom": 243, "magnetic_order": "antiferromagnetic"}, "notes_on_the_results": {"notes": ["The remaining notes are on the crystal's structure and ground state.", "Its volume ends 6% smaller than in the measured structure from which it began. The calculation leaves out thermal and zero-point expansion."]}, "run_times": {"this_property": ["Our DFT code, r²SCAN+rVV10 single point with Bader charges (70 atoms, 80 k-points, spin-polarised): 90 s on 16 vCPUs (AMD EPYC)."]}}